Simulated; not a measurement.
{"formula": "Nb5N6", "space_group": "P6_3/mcm", "property": "vacancy", "of": {"defect": "Nb vacancy", "site": ["Nb", "4d", "1/3", "2/3", 0], "charge": 0}, "method": {"name": "r²SCAN supercell, relaxed in a fixed cell", "program": "dft", "known_error": "In 25 pure metals the vacancy's energy was 0.3 eV from the measured one on average and up to 1.1 eV off; no alloy or metallic compound was checked, and of magnetic compounds only two oxides, whose O vacancies were 0.3 and 0.9 eV too high."}, "notes": ["It is in a supercell of 88 atoms that repeats every 10.4 Å.", "In the compound the chemical potential of Nb is at most its element's, and wherever it is lower, the vacancy costs less by as much.", "An element's sites are numbered in the order in which the structure lists them."], "values": {"formation_energy_with_its_atom_put_in_its_element_eV": 1.42, "the_same_with_no_atom_moved_eV": 3.65, "element_as": "bcc Nb (space group Im-3m)", "change_of_net_moment_muB": 0.0}, "structure": {"cell": {"a": 5.21, "c": 10.405}, "sites": [["Nb", "4d", "1/3", "2/3", 0], ["Nb", "6g", 0.3244, 0, 0.25], ["N", "12k", 0.3414, 0, 0.6221]], "relaxed_in": "r²SCAN", "starting_structure": "a measured one from the Crystallography Open Database"}, "ground_state": {"method": "r²SCAN", "program": "dft", "energy_above_hull_meV_per_atom": 0, "magnetic_order": "none"}, "notes_on_the_results": {"notes": ["Of the sites that DFT relaxed, the cheapest is Nb1.", "Relaxing moves the nearest atoms: 6 N by 0.05 Å outwards on average.", "A learned potential (PET-OMat) gave DFT its first guesses, and found no other low minimum by pushing the atoms around this vacancy. From the undistorted crystal, DFT reached the same energy. Also relaxed: Nb2, 1.75 eV higher (its largest move is Nb's 0.18 Å)."]}, "run_times": {"this_property": ["The learned potential PET-OMat, relaxations of a supercell with a vacancy (87 atoms, 2 defect positions): 34 s on 16 vCPUs (AMD EPYC).", "r²SCAN relaxation in a fixed cell, 4 runs (3×3×3 k-mesh): from 3.2 min (88 atoms, 4 steps) to 9.8 min (87 atoms, 7 steps) on 16 vCPUs, summing to 22 min.", "r²SCAN single point, 10 runs: from 15 s (22 atoms, 864 k-points) to 7.9 min (87 atoms, 3×3×3 k-mesh, spin-polarised) on 16 vCPUs, summing to 28 min.", "r²SCAN single point (22 atoms, 108 k-points): 9 s on 4 vCPUs (AMD EPYC).", "Together these used 14 vCPU-hours.", "Its runs, timed or not, include those on the perfect crystal, but not any shared ones behind its element's energy."]}}